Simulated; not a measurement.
{"formula": "PbFe12O19", "space_group": "P6_3/mmc", "property": "relaxed structure and ground state", "method": {"name": "B3LYP", "program": "dft", "in_general": "The crystal is relaxed with density functional theory in a plane-wave PAW code, using B3LYP, a hybrid functional that was fitted to molecules, with a fifth of exact exchange, with spin. DFT starts from a learned potential's guess (PET-MAD or PET-OMat) where that lies near the starting structure, and from the starting structure too where the guess goes far. A few collinear magnetic orders are tried wherever a moment survives, and the relaxation keeps the starting symmetry unless such an order lowers it. All this is at 0 K, for perfectly ordered crystals, without zero-point energy, spin–orbit coupling, a Hubbard U or long-range dispersion forces. Here r²SCAN relaxes each crystal first and searches its magnetic orders. B3LYP then relaxes it again on a coarser k-mesh, and its energy is corrected to the usual mesh by the change that r²SCAN shows between the two. In HSE06, where we tested it, that leaves an error of about 2 meV per atom in an insulator, and up to 20 in a metal. Where both functionals give a crystal no moments and a gap of over 0.15 eV, and r²SCAN shows that the coarser mesh displaces its structure, that is corrected in the same way.", "caveats": ["Spin–orbit coupling, which is left out, may narrow this gap. In our tests on 186 insulators with lead, pooled over methods from PBE and r²SCAN to hybrids and G₀W₀, it took 0.3 eV off the gap in the median, and up to 1.4."]}, "values": {"volume_Å3_per_atom": 11.07, "density_g_per_cm3": 5.54, "formation_energy_eV_per_atom": -1.74, "band_gap_eV": 2.82, "least_direct_gap_eV": 3.15, "magnetic_order": "ferrimagnetic", "net_spin_moment_μB_per_formula_unit": 20.0, "largest_atomic_spin_moment_μB": 3.94}, "structure": {"cell": {"a": 5.926, "c": 23.299}, "sites": [["Pb", "2c", "1/3", "2/3", 0.25], ["Fe", "2a", 0, 0, 0], ["Fe", "2b", 0, 0, 0.25], ["Fe", "4f", "1/3", "2/3", 0.5266], ["Fe", "4f", "1/3", "2/3", 0.6905], ["Fe", "12k", 0.169, 0.338, 0.1089], ["O", "4e", 0, 0, 0.1504], ["O", "4f", "1/3", "2/3", 0.0553], ["O", "6h", 0.8187, 0.6374, 0.25], ["O", "12k", 0.1576, 0.3152, 0.5519], ["O", "12k", 0.497, 0.994, 0.1503]], "relaxed_in": "B3LYP", "starting_structure": "a calculated one from the Materials Project", "before_relaxation": {"space_group": "P6_3/mmc", "cell": {"a": 5.966, "c": 23.222}, "sites": [["Pb", "2c", "1/3", "2/3", 0.25], ["Fe", "2a", 0, 0, 0], ["Fe", "2b", 0, 0, 0.25], ["Fe", "4f", "1/3", "2/3", 0.5269], ["Fe", "4f", "1/3", "2/3", 0.6909], ["Fe", "12k", 0.1678, 0.3356, 0.1085], ["O", "4e", 0, 0, 0.1522], ["O", "4f", "1/3", "2/3", 0.0562], ["O", "6h", 0.8174, 0.6348, 0.25], ["O", "12k", 0.1518, 0.3036, 0.5505], ["O", "12k", 0.4976, 0.9952, 0.1498]]}}, "notes_on_the_results": {"notes": ["Relaxed PbFe₁₂O₁₉: space group P6_3/mmc, 64 atoms in the primitive cell, 11.07 Å³ per atom, 5.54 g/cm³", "Neighbours: Pb has 12 O (6 at 2.87 and 6 at 2.97 Å) [PbO₁₂ anticuboctahedron]. Fe1, Fe4 and Fe5 have 6 O at 1.94 to 2.14 Å [FeO₆ octahedron, uneven bonds, angles 81 to 99°]. Fe2 has 5 O (3 at 1.86 and 2 at 2.32 Å) [distorted FeO₅ trigonal bipyramid]. Fe3 has 4 O (3 at 1.90 and 1 at 1.91 Å) [FeO₄ tetrahedron]. O1 has 4 Fe (3 at 1.99 and 1 at 2.32 Å). O2 and O4 have 4 Fe at 1.90 to 2.14 Å. O3 has 3 Fe (1 at 1.86 and 2 at 2.09 Å) and 2 Pb at 2.97 Å. O5 has 3 Fe (2 at 1.94 and 1 at 1.98 Å) and 1 Pb at 2.87 Å. The shortest Fe–Fe distance is 2.77 Å and Pb–Fe 3.42 Å.", "Formation energy: −1.740 eV per atom, from fcc Pb (space group Fm-3m), ferromagnetic bcc Fe (space group Im-3m) and O₂ molecules.", "Magnetism: undecided, since a doubled cell would be over our limit of 80 atoms, and so no order that alternates from cell to cell was tried. The results here are for the lowest order that was found without doubling the cell, which is ferrimagnetic, with a net moment of 20.00 μB per formula unit (μ₀M = 0.658 T). That doubt is from r²SCAN's search. Spins are parallel out to 3.07 Å, and opposed in all of the Fe1–Fe3 pairs at 3.48 Å and in all of the Fe4–Fe5 pairs at 3.52 Å. The moments within atomic spheres, whose radii are about 0.4 of each atom's shortest bond and so grow with it, are Fe1 3.94, Fe2 3.70, Fe3 −3.72, Fe4 −3.88, Fe5 3.87, O1 0.42, O2 0.10, O3 0.04, O4 0.09, O5 0.20 μB. r²SCAN searched the magnetic orders from 86 collinear starts, and its best with opposed spins was then relaxed in B3LYP, as were parallel spins. In B3LYP it lies 252 meV per Fe below them. In r²SCAN itself, the best order with opposed spins lies 350 meV per Fe below parallel spins.", "r²SCAN had relaxed the crystal to 10.70 Å³ per atom.", "Band gap (B3LYP): 2.82 eV, from the top of the valence bands at Γ in the majority spin to the bottom of the conduction bands at Γ in the other. The least direct gap within one spin is 3.15 eV, at Γ. Spin–orbit coupling, which is left out, may narrow this gap. In our tests on 186 insulators with lead, pooled over methods from PBE and r²SCAN to hybrids and G₀W₀, it took 0.3 eV off the gap in the median, and up to 1.4. On this structure r²SCAN's gap is 1.05 eV, and its least direct gap within one spin is 1.45 eV."]}, "run_times": {"this_calculation": ["The learned potential PET-OMat, first guess at the structure, which DFT may not use (64 atoms): 9 s on 4 vCPUs (Intel Xeon).", "r²SCAN single point, 90 runs (64 atoms): from 11 s (50 k-points, light settings) to 2.8 min (50 k-points, spin-polarised, light settings) on 16 vCPUs, summing to 74 min.", "r²SCAN single point, 2 runs (64 atoms, 9 k-points, spin-polarised): 45 to 46 s each on 4 vCPUs (Intel Xeon).", "r²SCAN relaxation, 5 runs (64 atoms, spin-polarised): from 41 s (98 k-points, 2 steps) to 2.4 min (50 k-points, 9 steps) on 16 vCPUs, summing to 6.3 min.", "B3LYP single point, 3 runs (64 atoms, 9 k-points, spin-polarised): 59 to 78 s each on 32 vCPUs, summing to 3.5 min.", "PBEsol+U single point, 2 runs (64 atoms, 9 k-points, spin-polarised): 20 to 22 s each on 4 vCPUs (AMD EPYC).", "B3LYP single point, 2 runs (64 atoms, 9 k-points, spin-polarised): 4.0 to 4.2 min each on 32 vCPUs (AMD EPYC).", "B3LYP relaxation, 2 runs (64 atoms, 9 k-points, spin-polarised, 6 steps): 3.5 to 4.3 min each on 32 vCPUs (AMD EPYC).", "r²SCAN single point with band energies, 2 runs (64 atoms, 98 k-points, spin-polarised): 40 s (bands at 3 k-points) and 2.2 min (bands at 28 k-points) on 16 vCPUs (AMD EPYC).", "Together these used 33 vCPU-hours."]}}